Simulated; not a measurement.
{"formula": "La5O4(SeO3)2Br3", "space_group": "C2/m", "property": "relaxed structure and formation energy", "method": {"name": "r²SCAN", "program": "dft", "known_error": "On oxides and halides in our tests, it missed measured formation enthalpies by 0.07 eV per atom and volumes by 1% on average. Its competing phases and elements may have used any of our builds. Put on one zero, their energies agreed within 0.13 meV per atom in nine of ten, but about one magnetic run in fifty ended in another state."}, "notes": ["A learned potential took the relaxation's first steps, and DFT finished it. No distortion of lower symmetry was looked for, except any that an order of spins or orbitals brings, so the crystal may be unstable against one.", "The hull is built from a list of measured and predicted phases of these elements, in the same method. Most of those were relaxed by a learned potential and then loosely by DFT, which in a few left the potential's cell as it was.", "A label such as La1 counts that element's sites, in the structure's order.", "Our list of phases has no other structure of this formula, so none was compared.", "The gap in r²SCAN is typically 20 to 30% too narrow, by our tests."], "values": {"formation_energy_eV_per_atom": -2.758, "energy_above_hull_meV_per_atom": 0, "cohesive_energy_eV_per_atom": 5.61, "band_gap_eV": 4.01, "gap_is_direct": false, "least_direct_gap_eV": 4.05, "density_g_per_cm3": 5.44, "volume_Å3_per_atom": 19.11, "magnetic_order": "none", "dimensions_of_bonding": 3, "is_polar": false, "nearest_neighbours_Å": {"Se–O": 1.68, "La–O": 2.37, "La–Br": 3.17}, "neighbours": {"La1": "8 O (4 at 2.47 and 4 at 2.58 Å) [LaO₈ cube]", "La2": "8 O (4 at 2.37 to 2.42, 2 at 2.79 and 2 at 3.21 Å) and 1 Br at 3.18 Å [1 more O at 3.81 Å]", "La3": "5 O (3 at 2.38 and 2 at 2.55 Å) and 3 Br (1 at 3.17 and 2 at 3.25 Å) [LaO₅Br₃ square antiprism]", "Se": "3 O (1 at 1.68 and 2 at 1.74 Å) [SeO₃ trigonal pyramid]", "Br1": "2 La at 3.17 Å (180° apart)", "Br2": "3 La (1 at 3.18 and 2 at 3.25 Å)", "O1": "1 Se at 1.68 Å and 3 La (1 at 2.38 and 2 at 3.21 Å)", "O2": "1 Se at 1.74 Å and 3 La (1 at 2.55, 1 at 2.58 and 1 at 2.79 Å)", "O3": "4 La at 2.37 to 2.47 Å"}, "shortest_distances_of_other_pairs_Å": {"La–La": 3.74}, "lowest_mixture_of_other_formulas": [{"formula": "LaOBr", "space_group": "P4/nmm", "share_of_atoms": 0.45, "formation_energy_eV_per_atom": -3.295, "structure_is_from": "the Materials Project"}, {"formula": "La2(SeO3)3", "space_group": "Pnma", "share_of_atoms": 0.35, "formation_energy_eV_per_atom": -2.044, "structure_is_from": "the Materials Project"}, {"formula": "La2O2(SeO3)", "space_group": "Cmc2_1", "share_of_atoms": 0.2, "formation_energy_eV_per_atom": -2.755, "structure_is_from": "our own calculations"}], "energy_above_that_mixture_meV_per_atom": -9}, "structure": {"cell": {"a": 13.061, "b": 5.689, "c": 10.316, "beta": 94.03}, "sites": [["La", "2a", 0, 0, 0], ["La", "4i", 0.2954, 0, 0.1065], ["La", "4i", 0.3832, 0, 0.7596], ["Se", "4i", 0.0757, 0, 0.6967], ["Br", "2d", 0, 0.5, 0.5], ["Br", "4i", 0.1858, 0, 0.3725], ["O", "4i", 0.2006, 0, 0.7485], ["O", "8j", 0.039, 0.2307, 0.7936], ["O", "8j", 0.1486, 0.2543, 0.0603]], "relaxed_in": "r²SCAN", "before_relaxation": {"source": "a guess, made by putting other elements into another crystal's structure, and relaxing or resizing it with learned potentials", "space_group": "C2/m", "cell": {"a": 13.051, "b": 5.684, "c": 10.389, "beta": 92.38}, "sites": [["La", "2a", 0, 0, 0], ["La", "4i", 0.2926, 0, 0.1058], ["La", "4i", 0.3893, 0, 0.7635], ["Se", "4i", 0.0829, 0, 0.6976], ["Br", "2d", 0, 0.5, 0.5], ["Br", "4i", 0.1788, 0, 0.3686], ["O", "4i", 0.2069, 0, 0.7504], ["O", "8j", 0.044, 0.2309, 0.7943], ["O", "8j", 0.1472, 0.2542, 0.0587]]}}, "notes_on_the_results": {"notes": ["Through its 8 O, La1 shares edges with 10 La and 2 Se. Through its 1 Br and 8 O, La2 shares faces with 2 La, edges with 7 La and 2 Se, and corners with 2 La. Through its 3 Br and 5 O, La3 shares faces with 2 La, edges with 4 La, and corners with 3 La and 3 Se. Through its 3 O, Se shares edges with 3 La, and corners with 3 La.", "The formation energy is relative to double hcp La, trigonal Se, solid Br₂ and O₂ molecules.", "The relaxed crystal is itself among the listed phases, one built by analogy with a form of Gd₅Se₂Br₃O₁₀.", "No moments survive from a start with parallel spins.", "The band gap is indirect, from the zone-boundary point k = (0.5, 0.5, −0.5) to Γ. The least direct gap lies at Γ. Here k is in the reciprocal axes of the conventional cell."]}, "run_times": {"relaxation_and_ground_state": ["The learned potential PET-MAD, first guess at the structure, which DFT may not use (20 atoms): 14 s on 4 vCPUs (AMD EPYC).", "r²SCAN single point (20 atoms, 30 k-points, spin-polarised): 74 s on 4 vCPUs (Intel Xeon).", "r²SCAN single point (20 atoms, 108 k-points): 10 s on 16 vCPUs (AMD EPYC).", "r²SCAN relaxation (20 atoms, 30 k-points, 8 steps): 9 s on 16 vCPUs (AMD EPYC).", "r²SCAN single point with band energies, 2 runs (20 atoms, 30 k-points): 10 s (bands at 63 k-points) and 12 s (bands at 34 k-points) on 16 vCPUs.", "Together these used 17 vCPU-minutes."]}}